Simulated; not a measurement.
{"material": "amorphous Si₆₄Al₃₆ oxynitride with 42% N", "family": "silicate glasses and oxynitrides", "design": {"base": "Si", "second": "Al", "second_percent": 36, "third": null, "third_percent": 0, "fourth": null, "fourth_percent": 0, "nitrogen": 42}, "nominal_atomic_percent": {"Al": 14.38, "N": 25.23, "O": 34.84, "Si": 25.56}, "method": "The learned potential PET-MAD-S 1.6 cooled 6 melts of about 100 atoms (starting temperature 3700 to 4200 K) at 82 to 93 K/ps, with its pressure corrected to DFT's, to 45% of their starting temperature, and then to 300 K in a few ps. r²SCAN+rVV10 then relaxed each glass's atoms and volume at 0 K. Springs kept the hot anions from pairing. So fast a quench leaves more disorder than a real glass has, and the composition may really crystallise or unmix. VASP then calculated the cells in r²SCAN+rVV10 at one k-point, without spin. A cell counts as relaxed if no force is over 0.15 eV/Å. A learned potential proposes how the ions follow a strain or a field, and directions in which it slides are pinned. That can leave one cell's modulus a fifth too high. The moduli are Voigt's averages, an upper bound. Neighbours are counted within 1.32 times the cation's usual distance to its three nearest anions, and their means are over the cations. The mean bond length averages each kind of bond's median. The formation energy is from the elements' crystals and molecules, whose runs had their own cutoff and k-meshes, with no correction. The electrons' responses are plain r²SCAN's. The spectrum is of independent electrons on a finer mesh, with the empty bands raised by HSE06's shift. Tauc's line is fitted where α is 30,000 to 200,000 per cm, and no gap is given where it ends well below the cells' lowest transitions. The index is at 633 nm, from ε∞ in a finite field, with that spectrum's dispersion.", "check_against_measurements": {"summary": "Against measurements on dense films and bulk glasses of oxides and oxynitrides, this method's mean error, and its root-mean-square error in a change, were: density 1% low and 5% (45 cases); Young's modulus 18% low and 21% (29 cases); index 1% high and 3% (34 cases); dielectric constant κ 3% low and 37% (76 cases); Tauc gap 13% low and 23% (31 cases, and 1 with no value). Over amorphous materials of all sorts, they were 1% high and 2% for 50 bond lengths, and 1% high and 13% for 53 coordination numbers. No formation energy or thermal conductivity was compared.", "properties": {"density": {"bar": "met", "least_change_taken_as_resolved": "12%"}, "Young's modulus": {"bar": "missed, with an error in a change of 21% (23% among films), against a bar of 11% and 64% for predicting no change", "least_change_taken_as_resolved": "26%"}, "refractive index": {"bar": "missed, with an error in a change of 4.1% among films, against a bar of 3.5% and 19% for predicting no change", "least_change_taken_as_resolved": "7%"}, "dielectric constant κ": {"bar": "missed, with an error in a change of 37% (45% among films), against a bar of 15% and 90% for predicting no change", "least_change_taken_as_resolved": "57%"}, "Tauc gap": {"bar": "missed, with an error in a change of 23%, against a bar of 9% and 39% for predicting no change", "least_change_taken_as_resolved": "26%"}, "mean bond length": {"bar": "missed, with an error in a change of 2.7% among films, against a bar of 2% and 22% for predicting no change", "least_change_taken_as_resolved": "4%"}, "mean coordination number": {"bar": "missed, with an error in a change of 13% (15% among films), against a bar of 10% and 69% for predicting no change", "least_change_taken_as_resolved": "17%"}}}, "density_g_per_cm3": {"mean": 2.893, "standard_error": 0.037, "cells": 6}, "youngs_modulus_gpa": {"mean": 161.935, "standard_error": 4.314, "cells": 6}, "refractive_index": {"mean": 1.779, "standard_error": 0.013, "cells": 4}, "static_dielectric_constant": {"mean": 7.821, "standard_error": 0.498, "cells": 4}, "tauc_gap_ev": {"mean": 5.429, "standard_error": 0.072, "cells": 4}, "mean_coordination": {"mean": 4.1, "standard_error": 0.023, "cells": 6}, "mean_bond_length_angstrom": {"mean": 1.747, "standard_error": 0.004, "cells": 6}, "formation_energy_ev_per_atom": {"mean": -2.155, "standard_error": 0.011, "cells": 6}, "reuss_lower_bound_on_youngs_modulus_gpa": 153.922, "neighbours": {"Al": {"N": {"number": 1.872, "median_distance_angstrom": 1.885}, "O": {"number": 2.453, "median_distance_angstrom": 1.83}}, "N": {"Al": {"number": 1.059, "median_distance_angstrom": 1.885}, "Si": {"number": 2.132, "median_distance_angstrom": 1.721}}, "O": {"Al": {"number": 1.01, "median_distance_angstrom": 1.83}, "Si": {"number": 1.378, "median_distance_angstrom": 1.639}}, "Si": {"N": {"number": 2.104, "median_distance_angstrom": 1.721}, "O": {"number": 1.87, "median_distance_angstrom": 1.639}}}, "spectrum": {"note": "Near and below the gap it includes the defect states that so fast a quench leaves.", "photon_energy_ev": [4.4, 4.9, 5.4, 5.9, 6.4, 6.9, 7.4, 7.9, 8.4], "epsilon_2": [0.001, 0.014, 0.052, 0.13, 0.31, 0.622, 0.999, 1.468, 1.898]}, "notes_on_the_results": {"remarks": ["HSE06's highest filled and lowest empty levels at Γ, which may be a defect's, lie 4.57, 4.45, 4.87, 4.40 eV apart in the cells. It puts the six levels on each side of the gap 0.97 eV further apart, on average, than r²SCAN does.", "Tauc's line is fitted to the cells' mean r²SCAN spectrum of independent electrons, raised by that much, where α is 30,000 to 200,000 cm⁻¹. α first reaches 10,000 cm⁻¹ at 5.55 eV and 100,000 cm⁻¹ at 6.90 eV.", "The cells' own indices are 1.779, 1.743, 1.802, 1.789, and those cells' mean density is 2.876 g/cm³."]}, "run_times": ["melt and quench on the learned potential PET-MAD-S 1.6 (with VASP's single points, to correct its pressure), 6 runs (98 to 103 atoms): 5,895 to 10,337 s each on 4 vCPUs (AMD EPYC).", "r²SCAN+rVV10 relaxation in VASP, 6 runs (98 to 103 atoms): 246 to 343 s each on 16 vCPUs (AMD EPYC, Intel Xeon).", "r²SCAN response to a field in VASP, 4 runs (100 to 103 atoms): 500 to 1,128 s each on 16 vCPUs (AMD EPYC, Intel Xeon).", "r²SCAN+rVV10 force constants in VASP, 4 runs (100 to 103 atoms): 442 to 687 s each on 16 vCPUs (AMD EPYC).", "r²SCAN+rVV10 elastic constants in VASP, 6 runs (98 to 103 atoms): 570 to 744 s each on 16 vCPUs (AMD EPYC, Intel Xeon).", "HSE06 levels in VASP, 4 runs (100 to 103 atoms): 86 to 124 s each on 16 vCPUs (AMD EPYC, Intel Xeon).", "r²SCAN optical spectrum in VASP, 4 runs (100 to 103 atoms): 279 to 640 s each on 16 vCPUs (AMD EPYC, Intel Xeon)."]}